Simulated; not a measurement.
{"material": "amorphous Si₅₈Zn₃₃Sr₉ oxide", "nominal_atomic_percent": {"O": 61.24, "Si": 22.48, "Sr": 3.49, "Zn": 12.79}, "how_its_cells_were_made": "The learned potential PET-MAD-S 1.6 cooled 6 melts of about 100 atoms (starting temperature 3600 to 4300 K) at 79 to 95 K/ps, with its pressure corrected to DFT's, to 45% of their starting temperature, and then to 300 K in a few ps. VASP, in r²SCAN+rVV10 without spin, then relaxed each glass's atoms and volume at 0 K. Springs kept the hot anions from pairing. So fast a quench leaves more disorder than a real glass has, and the composition may really crystallise or unmix.", "cells": 6, "density": {"method": "The volume that VASP's r²SCAN+rVV10 gave after the learned potential's quench.", "known_error": "It was 4% from the measured density (root mean square) in 45 oxide glasses and dense films.", "g_per_cm3": 3.32}, "thermal_conductivity": {"method": "Calculated by the harmonic theory of Allen and Feldman, in r²SCAN+rVV10 without spin, by our plane-wave PAW DFT code. That relaxed each cell's atoms again at its volume, to 0.003 eV/Å, and found its force constants by perturbation theory, at 500 eV and Γ. They were interpolated to 4×4×4 wavevectors, with the long-ranged forces of the Born charges. A mode's diffusivity sums its couplings to the others by the heat flux, and we gave that sum's delta function a Gaussian's standard deviation of 1.3 meV, which is four spacings of the lower half of the modes. The modes have Bose–Einstein statistics, and the structure is frozen at every temperature. Anharmonicity, the long free paths of sound waves, any electrons' heat and a film's interfaces are left out.", "known_error": "It usually reads low, and it failed its check on films. For about 55 bulk oxide glasses at room temperature, it gave a median 0.8 of the measured value, and 0.65 to 1.1 for eight in ten. About a quarter of those were measured as diffusivities, which we multiplied by our own heat capacities. For 19 oxide and nitride films the median was 0.8 too, but that range was 0.5 to 1.6, and it predicted the changes between one laboratory's films no better than assuming none. In–Zn and In–Ga–Zn oxides read 0.45 to 0.75, and no oxide of Hf or Zr could be checked. Other temperatures are nearly unchecked, and the cold values can be much lower still, as Si₃N₄'s was at 100 K.", "numerical_tests": "In tests on three to fourteen oxide cells each, other k-points, a higher cutoff or HSE06 moved the value at 300 K by under 2%. Twice the atoms moved Al₂O₃'s by 2%, and SiO₂'s by −1 ± 8%. VASP's force constants, with our own sum, agreed within 3% in two cells.", "at_300_k_w_per_m_k": 0.639, "its_standard_error_over_the_cells": 0.01, "by_cell_at_300_k_w_per_m_k": {"1": 0.605, "2": 0.679, "3": 0.612, "4": 0.648, "5": 0.638, "6": 0.651}, "thermal_diffusivity_at_300_k_mm2_per_s": 0.321, "by_temperature_w_per_m_k": {"100 K": 0.367, "150 K": 0.475, "200 K": 0.547, "250 K": 0.599, "300 K": 0.639, "400 K": 0.694, "500 K": 0.729, "600 K": 0.752}}, "minimum_thermal_conductivity": {"method": "Cahill and Pohl's formula, for comparison, with the speeds of sound from Voigt's averages of VASP's r²SCAN+rVV10 elastic constants. For those a learned potential proposed how the ions follow a strain.", "known_error": "For about 75 oxides and nitrides, the value at 300 K was a median 1.0 times the measured one, and 0.7 to 1.6 for eight in ten. Such cells' Young's moduli average about a fifth under the measured ones, so the speeds are probably a tenth low.", "longitudinal_and_transverse_speeds_km_per_s": [4.76, 2.65], "at_300_k_w_per_m_k": 0.88, "at_high_temperature_w_per_m_k": 0.97}, "thermodynamics": {"method": "Our harmonic sums over the same r²SCAN+rVV10 modes of our DFT code, at constant volume.", "known_error": "They weren't checked against measurements. They leave out anharmonicity, expansion, the glass transition and the configurational entropy.", "heat_capacity_j_per_g_k": {"100 K": 0.255, "150 K": 0.371, "200 K": 0.464, "250 K": 0.539, "300 K": 0.6, "400 K": 0.689, "500 K": 0.748, "600 K": 0.787}, "vibrational_entropy_at_300_k_j_per_k_and_mole_of_atoms": 17.8, "zero_point_energy_mev_per_atom": 88.3}, "vibrations": {"method": "Our sums over the same harmonic r²SCAN+rVV10 modes and Allen–Feldman diffusivities of our DFT code, with the cells pooled. A participation ratio is 1 where all atoms share a mode's energy equally.", "known_error": "They weren't checked against measurements. In four cells of various glasses, VASP's wavenumbers agreed within about 5 cm⁻¹ (root mean square). So small a cell describes the lowest band poorly, and overstates a localised mode's participation ratio.", "columns": ["per cent of the modes", "their mean diffusivity in mm²/s", "per cent of the conductivity at 300 K", "their mean participation ratio at Γ", "per cent of the infrared intensity at Γ, by the Born charges of every cell"], "by_wavenumber_per_cm": {"0 to 100": [9.6, 0.577, 25.9, 0.24, 0.7], "100 to 200": [16.7, 0.421, 31.8, 0.36, 3.0], "200 to 300": [12.2, 0.301, 15.4, 0.41, 3.0], "300 to 400": [11.6, 0.231, 10.0, 0.41, 4.8], "400 to 500": [11.7, 0.224, 8.4, 0.37, 9.5], "500 to 600": [7.7, 0.147, 3.2, 0.23, 6.5], "600 to 700": [4.2, 0.114, 1.1, 0.22, 3.5], "700 to 800": [4.6, 0.156, 1.3, 0.22, 4.2], "800 to 900": [3.6, 0.081, 0.4, 0.11, 9.2], "900 to 1000": [7.0, 0.137, 1.0, 0.15, 25.0], "1000 to 1100": [7.4, 0.205, 1.2, 0.17, 21.0], "1100 to 1200": [3.1, 0.202, 0.4, 0.09, 8.2], "1200 to 1300": [0.5, 0.096, 0.0, 0.04, 1.5]}}, "dielectric_response": {"method": "Perturbation theory in r²SCAN+rVV10 by our DFT code, on a shifted 2×2×2 mesh, with the ions' part from the harmonic modes at Γ. One soft mode can dominate that part in a cell, so these are medians over every cell.", "known_error": "These weren't themselves checked against measurements. In 356 oxide cells both constants were a median 2% above those of a method in VASP, whose static constant erred by about 25% against measured oxides. That one was 1.6 to 1.8 times too high for five of nine films with much La or Zr, and only 0.4 to 0.6 of the four highest measured constants, those of Nb₂O₅, SrTa₂O₆, LaLuO₃ and a bismuth borate.", "electronic_dielectric_constant": 2.6, "static_dielectric_constant": 6.81, "mean_born_charges_e": {"O": -1.7, "Si": 3.14, "Sr": 2.47, "Zn": 1.98}}, "run_times": ["r²SCAN+rVV10 relaxation, perturbation theory with a field and Allen–Feldman sums in our DFT code, 6 runs (98 to 103 atoms): 413 to 514 s each on 16 vCPUs (AMD EPYC)."]}